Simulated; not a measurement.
{"formula": "Tl3Ca2PaSe6", "space_group": "C2/m", "property": "spin–orbit splittings at the band edges", "method": {"name": "r²SCAN with spin–orbit coupling", "program": "dft", "known_error": "In our tests on 11 semiconductors with no atom heavier than tellurium, r²SCAN's split-off energies were typically 5% under the measured ones (in Carrier and Wei, arXiv:cond-mat/0403409), while its gaps are usually too narrow, and its spin splittings have had only one test against measurement (Sakano et al., arXiv:1205.3005)."}, "notes": ["The bands, and so the gap, were made self-consistent with spin–orbit coupling, with no atom moved.", "The crystal has an inversion, which with time reversal keeps every level twofold, so no band's spins are split.", "Coordinates of k are in the reciprocal axes of the conventional cell.", "The remaining notes are on the crystal's structure and ground state.", "Few compounds of Pa have been made, so a missing competing phase is likelier than usual.", "The gap in r²SCAN+rVV10 is typically 20 to 30% too narrow, by our tests.", "With spin–orbit coupling a gap in r²SCAN+rVV10 is usually too narrow, so it needn't be nearer the real one than the gap without."], "values": {"r²SCAN_gap_without_the_coupling_eV": 1.37, "r²SCAN_gap_with_the_coupling_eV": 1.23, "valence_top_at": "zone-boundary point k = (0, 0, 0.5)", "conduction_bottom_at": "Γ", "valence_spin_splitting_meV": 0, "valence_spin_splitting_coefficient_α_eV_Å": 0, "conduction_spin_splitting_meV": 0, "conduction_spin_splitting_coefficient_α_eV_Å": 0}, "structure": {"cell": {"a": 7.277, "b": 12.566, "c": 8.006, "beta": 107.41}, "sites": [["Tl", "2a", 0, 0, 0], ["Tl", "4g", 0, 0.3296, 0], ["Ca", "4h", 0, 0.166, 0.5], ["Pa", "2d", 0, 0.5, 0.5], ["Se", "4i", 0.2569, 0, 0.7129], ["Se", "8j", 0.2262, 0.3428, 0.7062]], "relaxed_in": "r²SCAN+rVV10", "starting_structure": "a calculated one from the Alexandria database"}, "ground_state": {"method": "r²SCAN+rVV10", "program": "dft", "energy_above_hull_meV_per_atom": 0, "magnetic_order": "none"}, "notes_on_the_results": {"notes": ["Without the coupling, neither edge is a threefold level that lies clear of the other bands, so no split-off energy is given."]}, "run_times": {"this_property": ["r²SCAN single point, 2 runs (12 atoms): 9 s (24 k-points) and 22 s (5×5×5 k-mesh) on 4 vCPUs (AMD EPYC).", "r²SCAN single point with band energies, 2 runs (12 atoms, 24 k-points): 11 s (bands at 56 k-points) and 16 s (bands at 77 k-points) on 16 vCPUs.", "r²SCAN+SOC single point with band energies (12 atoms, 24 k-points, with a search for the band edges over many further k-points): 32 s on 16 vCPUs (Intel Xeon).", "Together these used 18 vCPU-minutes."]}}